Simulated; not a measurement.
{"formula": "ZrNi3Zn9", "space_group": "C2/m", "property": "Bader charges", "method": {"name": "r²SCAN, with Bader's analysis of the density", "program": "our DFT code", "known_error": "In our tests on over 100 crystals, our DFT code's and VASP's mean charges of an element differed by 0.01 e in the median, and by about 0.3 e at most, in perchlorates, where our DFT code's match a calculation with all the electrons."}, "notes": ["Sites are numbered by element in the order of the structure's list, and are given only where an element's atoms differ by 0.05 e or more.", "A Bader charge is not an oxidation state: in a salt it's usually smaller, and in an alloy it also counts how the atoms share the space.", "Our own script averages the atoms' charges, and gives any maximum of the density on a bond between two like atoms of a non-metal or metalloid to those atoms.", "Electrons between the atoms, as in an electride, count as an atom's unless the density has a maximum there."], "values": {"mean_charges_e": {"Zr": 1.56, "Ni": -0.44, "Zn": -0.03}, "charges_of_unlike_sites_e": {"Ni1": -0.49, "Ni2": -0.42, "Zn1": -0.09, "Zn2": -0.06, "Zn3": 0.03}, "mean_basin_volumes_Å3": {"Zr": 15.3, "Ni": 13.0, "Zn": 13.6}}, "structure": {"cell": {"a": 4.912, "b": 11.969, "c": 6.455, "beta": 111.72}, "sites": [["Zr", "2a", 0, 0, 0], ["Ni", "2c", 0, 0, 0.5], ["Ni", "4e", 0.25, 0.25, 0], ["Zn", "2d", 0, 0.5, 0.5], ["Zn", "8j", 0.1088, 0.3904, 0.2123], ["Zn", "8j", 0.1546, 0.1748, 0.3369]], "relaxed_in": "r²SCAN", "starting_structure": "a calculated one from the Alexandria database"}, "ground_state": {"method": "r²SCAN", "program": "our DFT code", "energy_above_hull_meV_per_atom": 5, "magnetic_order": "none"}, "run_times": {"this_property": ["Our DFT code, r²SCAN single point with Bader charges (13 atoms, 600 k-points): 32 s on 16 vCPUs (AMD EPYC)."]}}